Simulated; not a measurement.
{"formula": "SrNiPdAs2", "space_group": "P4/nmm", "property": "Bader charges", "method": {"name": "r²SCAN, with Bader's analysis of the density", "program": "our DFT code", "known_error": "In our tests on over 100 crystals, our DFT code's and VASP's mean charges of an element differed by 0.01 e in the median, and by about 0.3 e at most, in perchlorates, where our DFT code's match a calculation with all the electrons."}, "notes": ["Sites are numbered by element in the order of the structure's list, and are given only where an element's atoms differ by 0.05 e or more.", "A Bader charge is not an oxidation state: in a salt it's usually smaller, and in an alloy it also counts how the atoms share the space.", "Our own script averages the atoms' charges, and gives any maximum of the density on a bond between two like atoms of a non-metal or metalloid to those atoms.", "Electrons between the atoms, as in an electride, count as an atom's unless the density has a maximum there."], "values": {"mean_charges_e": {"Sr": 1.41, "Ni": -0.02, "Pd": -0.46, "As": -0.46}, "charges_of_unlike_sites_e": {"As1": -0.23, "As2": -0.7}, "mean_basin_volumes_Å3": {"Sr": 17.8, "Ni": 14.5, "Pd": 19.9, "As": 20.9}}, "structure": {"origin_choice": 2, "cell": {"a": 4.329, "c": 10.017}, "sites": [["Sr", "2c", 0.25, 0.25, 0.2435], ["Ni", "2a", 0.75, 0.25, 0], ["Pd", "2c", 0.25, 0.25, 0.6326], ["As", "2b", 0.75, 0.25, 0.5], ["As", "2c", 0.25, 0.25, 0.889]], "relaxed_in": "r²SCAN", "starting_structure": "a calculated one from the Open Quantum Materials Database"}, "ground_state": {"method": "r²SCAN", "program": "our DFT code", "energy_above_hull_meV_per_atom": 58, "magnetic_order": "none"}, "run_times": {"this_property": ["Our DFT code, r²SCAN single point with Bader charges (10 atoms, 486 k-points): 62 s on 4 vCPUs (Intel Xeon)."]}}